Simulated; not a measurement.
{"formula": "C4H4F3LiO6S", "space_group": "P2_1/c", "property": "band gap", "method": {"name": "HSE06, without phonons or spin–orbit coupling, but for the values that name the coupling", "program": "dft"}, "values": {"band_gap_eV": 8.05, "gap_type": "direct", "valence_top_at": "Γ", "conduction_bottom_at": "Γ", "least_direct_gap_eV": 8.05, "band_gap_with_spin_orbit_eV": 8.05}, "structure": {"cell": {"a": 5.084, "b": 10.403, "c": 16.215, "beta": 108.21}, "sites": [["Li", "4e", 0.1205, 0.0913, 0.4053], ["H", "4e", 0.2639, -0.0031, 0.7435], ["H", "4e", 0.2527, 0.6464, 0.7682], ["H", "4e", 0.4292, 0.1245, 0.6459], ["H", "4e", 0.4312, 0.5318, 0.6696], ["C", "4e", 0.1808, 0.6658, 0.4596], ["C", "4e", 0.2916, 0.2175, 0.2785], ["C", "4e", 0.4086, 0.0719, 0.7753], ["C", "4e", 0.4771, 0.6493, 0.7861], ["O", "4e", 0.0917, 0.5913, 0.926], ["O", "4e", 0.2073, 0.662, 0.0777], ["O", "4e", 0.1928, 0.1198, 0.2976], ["O", "4e", 0.2564, 0.1667, 0.8081], ["O", "4e", 0.4367, 0.1576, 0.4941], ["O", "4e", 0.4426, 0.2195, 0.2254], ["S", "4e", 0.2706, 0.668, 0.9963], ["F", "4e", 0.0864, 0.144, 0.0521], ["F", "4e", 0.232, 0.6446, 0.3848], ["F", "4e", 0.3311, 0.5845, 0.5192]], "relaxed_in": "r²SCAN+rVV10", "starting_structure": "a measured one from the Crystallography Open Database"}, "ground_state": {"method": "r²SCAN+rVV10", "program": "dft", "energy_above_hull_meV_per_atom": 248, "band_gap_eV": 6.78, "magnetic_order": "none"}, "notes_on_the_results": {"notes": ["Spin–orbit coupling doesn't change the gap in r²SCAN on this structure, and so is taken not to change HSE06's."], "on_the_method": {"known_error": "In our tests on 19 crystals other than halides to which it gave over 6 eV, HSE06 missed the measured gap, mostly an edge of absorption, by 0.65 eV on average, and was usually too narrow."}}, "run_times": {"this_property": ["HSE06 single point with band energies (76 atoms, 6 k-points, bands at 6 k-points): 61 s on 32 vCPUs (AMD EPYC).", "r²SCAN single point, 2 runs (76 atoms): 12 s (16 k-points) and 21 s (48 k-points) on 16 vCPUs (AMD EPYC).", "r²SCAN single point with band energies, 2 runs (76 atoms, 16 k-points): 11 s (bands at 5 k-points) and 33 s (bands at 28 k-points) on 16 vCPUs (AMD EPYC).", "r²SCAN+SOC single point with band energies (76 atoms, 16 k-points, with a search for the band edges over many further k-points): 43 s on 16 vCPUs (AMD EPYC).", "Together these used 65 vCPU-minutes.", "Of these, the runs added for a study of the band edges with spin–orbit coupling (methods run: r²SCAN, r²SCAN+SOC) used 32 vCPU-minutes.", "A calculation may also rest on runs that weren't added for it."]}}